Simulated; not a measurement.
{"formula": "Ba3CeCrS6", "space_group": "R-3c", "property": "refractive index and optical absorption", "method": {"name": "r²SCAN+rVV10 by independent particles, moved to HSE06's gap, without excitons, local fields, phonons or spin–orbit coupling", "program": "dft", "known_error": "We have no test on magnets, and in our tests on 54 other crystals with direct gaps over 1.2 eV, it missed the refractive index measured below the gap by 3% on average."}, "notes": ["Spin–orbit coupling, which is left out, splits a partly filled f shell, and may change the gap and this spectrum markedly.", "HSE06 can open a false gap in a magnetic chalcogenide, pnictide or intermetallic compound of V, Cr, Fe, Co or Ni that is really a metal, or make a real gap far too wide: in one of our tests three times the measured one.", "The onsets share the error of HSE06's gap. In our tests on 44 magnetic insulators of 3d metals, HSE06 missed the measured gap, mostly an edge of absorption, by 0.7 eV on average, and was usually too wide.", "The remaining notes are on the crystal's structure and ground state.", "r²SCAN leaves the 4f electron of trivalent Ce at the Fermi level, which can make an insulator a metal. A partly filled 4f shell has several states in r²SCAN, and a calculation can end in one that is up to 0.1 eV per atom above the lowest.", "Beside the open 4f shell of trivalent Ce, Eu or Yb, the gap in r²SCAN+rVV10 usually opens at the 4f levels, and was 4 to 8 times too narrow in our tests on five oxides.", "r²SCAN+rVV10 can choose the wrong magnetic order, or give one to a crystal that really has none."], "caution": "Some of these results are doubtful; see the notes after them.", "structure": {"cell": {"a": 11.965, "c": 13.836}, "sites": [["Ba", "18e", 0.3737, 0, 0.25], ["Ce", "6a", 0, 0, 0.25], ["Cr", "6b", 0, 0, 0], ["S", "36f", 0.0233, 0.1773, 0.3933]], "relaxed_in": "r²SCAN+rVV10", "starting_structure": "a guess, made by putting other elements into another crystal's structure, and relaxing or resizing it with learned potentials"}, "values": {"refractive_index_at_long_wavelengths": 2.24, "electronic_permittivity": 5.0, "refractive_index_at_589_nm": 2.34, "refractive_index_at_589_nm_by_polarisation": {"across c": 2.27, "along c": 2.46}, "birefringence_at_long_wavelengths": 0.13, "birefringence_at_589_nm": 0.189, "abbe_number": null, "onset_of_direct_absorption_at_1_per_μm_eV": 2.42, "onset_above_band_gap_eV": 0.04, "onset_of_direct_absorption_at_10_per_μm_eV": 2.77, "direct_absorption_at_589_nm_per_μm": 0, "efficiency_of_an_ideal_solar_cell_0.5_μm_thick_by_direct_absorption_percent": 10.6}, "ground_state": {"method": "r²SCAN+rVV10", "program": "dft", "energy_above_hull_meV_per_atom": 0, "magnetic_order": "ferrimagnetic", "kind_of_order_is_decided_in_this_method": false}, "notes_on_the_results": {"notes": ["Every transition is moved up by 2.09 eV, which makes the least direct gap 2.37 eV, as in HSE06. That is also its band gap.", "The transition across r²SCAN+rVV10's least direct gap, at Γ, is forbidden or nearly so: its Kane energy 2|p|²/m is under 0.01 eV. The first transition at that point whose mean Kane energy is 1 eV or more lies 2.49 eV higher.", "The polarisations' onsets lie close together: their spread, from where one reaches 1 per μm to where all do, is 0.02 eV.", "Up to 9 eV, the mean ε₂, smoothed by 0.1 eV, has peaks of 0.90 at 2.8 eV, 6.6 at 6.2 eV and 8.0 at 8.5 eV.", "The mean index rises by 0.0634 from 656 to 486 nm, for an Abbe number of 21.1, which doesn't count, since the crystal absorbs at or near those wavelengths.", "Sunlight (AM1.5G) offers 7.9 mA/cm² above the band gap of 2.37 eV, of which a film 500 nm thick on a mirror, with no reflection at its front, absorbs 5.6. With only the radiative loss of a perfect absorber with that gap, a film's efficiency would be 10.6%. That is as uncertain as the absorption near the edge.", "The shift exceeds the gap that it corrects, so the strength of the absorption near the edge is uncertain. Where that absorption is strong, the index is uncertain too, even at long wavelengths. In a magnet one shift for all transitions is crude, and those within an ion's own shell, which colour many such crystals, are missing. r²SCAN+rVV10 misplaces the f levels of Ce, so the transitions from or to them are unreliable.", "The remaining notes are on the crystal's structure and ground state.", "The magnetic order is undecided, since the lowest states are too close to rank with confidence.", "The gap depends on the order: in r²SCAN+rVV10 and on the same k-points, another state, with opposed spins and no net moment, has a gap that is 0.08 eV wider."]}, "run_times": {"this_property": ["HSE06 single point with band energies (22 atoms, 3×3×3 k-mesh, bands at 3 k-points, spin-polarised): 12 min on 16 vCPUs (AMD EPYC).", "r²SCAN+rVV10 single point with independent-particle optics, 2 runs (22 atoms, 108 k-points, spin-polarised): 3.8 min (1 k-point for the optics, 92 empty bands) and 46 min (167 empty bands, k·p interpolation between the k-points) on 16 vCPUs (AMD EPYC).", "Together these used 16 vCPU-hours."]}}